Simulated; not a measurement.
{"formula": "Sr2YAsO6", "space_group": "R-3", "property": "orbital make-up of the electronic states", "method": {"name": "r²SCAN, with Löwdin's projections of the states", "program": "our DFT code", "known_error": "In our tests on 61 crystals, our DFT code and VASP agreed within 0.05 eV on a centre and 1 point on a share nine times in ten, but another choice of orbitals often changes a share by 10 to 60% of itself, and typically moves a centre by 0.1 eV, or by 0.3 for an early metal's d and 0.7 for a metal's p."}, "notes": ["Our DFT code projects the states on free atoms' orbitals, made orthogonal by Löwdin's method, and our own script averages over energy, so counts and shares are approximate.", "A shell's centre is the mean energy of the middle 80% of its filled states, over all its element's atoms, and its marks are the means around their 10% and 90% points. Its count includes its share of the bonds, so a formally empty shell has one too.", "What a shell has below the lowest energy that is counted, as in the 2s bands of N, O and F, is left out, so its count can be short.", "Energies are from the valence-band top, and states are counted down to −12 eV, or −17 for As 4s. A shell may have gaps between its marks, so its centre is a mean and needn't be a level. Weight in a distant band can pull a mark far out, and the centre too.", "The shares of the highest filled and the lowest empty state are means over any states that are degenerate with them. Those within 0.3 eV can differ, since a flatter band nearby can outweigh that state.", "The rest of the states lies in shells that aren't named, such as most elements' outer s, or in no orbital, as between the atoms. Most metals' empty p shells aren't projected on, so their neighbours' counts and shares take in part of that weight.", "The empty d shell of Sr is projected on for the shares, and not for the counts.", "The d shells of Sr and Y are wide enough to take in part of the neighbours' states, so their weight in the filled states can be too high.", "The remaining notes are on the crystal's structure and ground state.", "The gap in r²SCAN is typically 20 to 30% too narrow, by our tests."], "structure": {"cell": {"a": 5.697, "c": 13.804}, "sites": [["Sr", "6c", 0, 0, 0.2516], ["Y", "3a", 0, 0, 0], ["As", "3b", 0, 0, 0.5], ["O", "18f", 0.0321, 0.4723, 0.2434]], "relaxed_in": "r²SCAN", "starting_structure": "a calculated one from the Alexandria database"}, "values": {"filled_shells": {"Y 4d": {"electrons_per_atom": 1.4, "centre_eV": -2.68, "lower_mark_eV": -5.6, "upper_mark_eV": -1.2}, "As 4s": {"electrons_per_atom": 0.6, "centre_eV": -8.65, "lower_mark_eV": -9.4, "upper_mark_eV": -8.4}, "As 4p": {"electrons_per_atom": 1.1, "centre_eV": -4.93, "lower_mark_eV": -5.3, "upper_mark_eV": -4.6}, "O 2p": {"electrons_per_atom": 5.1, "centre_eV": -1.99, "lower_mark_eV": -4.9, "upper_mark_eV": -0.4}}, "shares_within_0.3_eV_of_the_valence_band_top_percent": {"O 2p": 96, "Sr 4d": 2, "the rest": 1}, "shares_within_0.3_eV_of_the_conduction_band_bottom_percent": {"As 4s": 34, "O 2p": 25, "Y 4d": 24, "Sr 4d": 5, "the rest": 11}, "shares_of_the_highest_filled_state_percent": {"O 2p": 96, "Sr 4d": 2, "the rest": 1}, "shares_of_the_lowest_empty_state_percent": {"As 4s": 34, "Y 4d": 26, "O 2p": 23, "Sr 4d": 5, "the rest": 11}}, "ground_state": {"method": "r²SCAN", "program": "our DFT code", "energy_above_hull_meV_per_atom": 60, "magnetic_order": "none"}, "run_times": {"this_property": ["Our DFT code, r²SCAN single point with density of states, 2 runs (10 atoms, 6×6×6 k-mesh, 12×12×12 k-mesh for the density of states): 14 to 15 s each on 16 vCPUs (AMD EPYC).", "Of these, the runs added for the analysis of the shells (methods run: r²SCAN) used 4.0 vCPU-minutes.", "Of these, the runs added for the analysis of the band edges (methods run: r²SCAN) used 3.7 vCPU-minutes.", "A calculation may also rest on runs that weren't added for it."]}}